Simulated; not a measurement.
{"formula": "Hf2PdAu6", "space_group": "C2/m", "property": "Mössbauer parameters", "of": {"nucleus": "197Au"}, "method": {"name": "r²SCAN", "program": "dft", "known_error": "Those of linear gold(I) were 11 to 38% too small, and those of square-planar gold(III) up to 1.9 mm/s off, most of all where the measured one is near zero."}, "notes": ["Spin–orbit coupling is left out, which can move the gradients at and beside Hf and Au. In our tests it moved some heavy elements' by next to nothing, and Bi's in Bi₂Se₃ by over half.", "Where the asymmetry is near 1, the signs and Vzz's axis say little.", "The line was fitted to shifts from −1.47 to +2.45 mm/s, so one outside that range may be further off."], "structure": {"cell": {"a": 13.065, "b": 3.865, "c": 6.901, "beta": 113.13}, "sites": [["Hf", "4i", 0.4393, 0, 0.6783], ["Pd", "2a", 0, 0, 0], ["Au", "4i", 0.1047, 0, 0.6677], ["Au", "4i", 0.2221, 0, 0.3317], ["Au", "4i", 0.3408, 0, 0.0022]], "relaxed_in": "r²SCAN", "starting_structure": "a calculated one from the Alexandria database"}, "values": {"sites": {"Au1": {"isomer_shift_mm_per_s": null, "quadrupole_splitting_mm_per_s": -1.0, "Vzz_1e21_V_per_m2": -8.32, "asymmetry": 0.92, "Vzz_axis": "towards a neighbouring Au"}, "Au2": {"isomer_shift_mm_per_s": null, "quadrupole_splitting_mm_per_s": -0.91, "Vzz_1e21_V_per_m2": -7.66, "asymmetry": 0.89, "Vzz_axis": "along its bonds to Hf and Pd"}, "Au3": {"isomer_shift_mm_per_s": null, "quadrupole_splitting_mm_per_s": 0.52, "Vzz_1e21_V_per_m2": 4.63, "asymmetry": 0.63, "Vzz_axis": "along its bonds to Au and Hf"}}}, "ground_state": {"method": "r²SCAN", "program": "dft", "energy_above_hull_meV_per_atom": 87, "magnetic_order": "none"}, "notes_on_the_results": {"notes": ["The parameters are for atoms at rest. Velocities are for the γ ray of 77.3 keV. The splitting has the sign of eQVzz, for the ground level's tabulated quadrupole moment Q of +547 mb (Stone, IAEA, INDC(NDS)-0833, 2021). A site's number counts its element's sites in the structure's order.", "At Au1 the isomer shift comes out as +2.91 mm/s.", "At Au2 the isomer shift comes out as +2.87 mm/s.", "At Au3 the isomer shift comes out as +1.44 mm/s.", "By Löwdin's projections in the DFT code, Au1's d orbitals hold 9.60 electrons, and dxy + dx²−y² − (dxz + dyz)/2 − dz² is −0.01, with z along the axis of Vzz; Au2's d orbitals hold 9.60 electrons, and dxy + dx²−y² − (dxz + dyz)/2 − dz² is +0.04, with z along the axis of Vzz; Au3's d orbitals hold 9.67 electrons, and dxy + dx²−y² − (dxz + dyz)/2 − dz² is +0.04, with z along the axis of Vzz. These counts move charge from anions to cations, so they compare only between sites with like neighbours, and to about 0.03 electron. A positive imbalance makes Vzz more positive, but uneven p orbitals, which aren't counted, often outweigh it.", "The isomer shift is against a source in Pt, from the density at the nucleus by a straight line that is fitted to the measured shifts of 12 sites. It misses those by nearly a fifth of their range, so the shift isn't given as a value."]}, "run_times": {"this_property": ["r²SCAN single point with electric field gradients (9 atoms, 2,916 k-points): 70 s on 16 vCPUs (Intel Xeon).", "r²SCAN single point with electric field gradients on a coarser k-mesh as a check (9 atoms, 1,323 k-points): 54 s on 16 vCPUs (Intel Xeon).", "r²SCAN single point (9 atoms, 560 k-points): 34 s on 16 vCPUs (Intel Xeon).", "Together these used 42 vCPU-minutes."]}}